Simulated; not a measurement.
{"formula": "Zr3Cu", "space_group": "Imm2", "property": "Bader charges", "method": {"name": "r²SCAN, with Bader's analysis of the density", "program": "our DFT code", "known_error": "In our tests on over 100 crystals, our DFT code's and VASP's mean charges of an element differed by 0.01 e in the median, and by about 0.3 e at most, in perchlorates, where our DFT code's match a calculation with all the electrons."}, "notes": ["Sites are numbered by element in the order of the structure's list, and are given only where an element's atoms differ by 0.05 e or more.", "A Bader charge is not an oxidation state: in a salt it's usually smaller, and in an alloy it also counts how the atoms share the space.", "Our own script averages the atoms' charges, and gives any maximum of the density on a bond between two like atoms of a non-metal or metalloid to those atoms.", "Electrons between the atoms, as in an electride, count as an atom's unless the density has a maximum there."], "caution": "The crystal's structure or ground state is in some doubt; see the notes after the results.", "values": {"mean_charges_e": {"Zr": 0.49, "Cu": -1.48}, "charges_of_unlike_sites_e": {"Zr1": 0.69, "Zr2": 0.4}, "mean_basin_volumes_Å3": {"Zr": 20.1, "Cu": 20.9}}, "structure": {"cell": {"a": 3.2, "b": 9.741, "c": 5.216}, "sites": [["Zr", "2a", 0, 0, 0], ["Zr", "4d", 0, 0.2147, 0.4242], ["Cu", "2b", 0, 0.5, 0.0728]], "relaxed_in": "r²SCAN", "starting_structure": "a calculated one from the Alexandria database"}, "ground_state": {"method": "r²SCAN", "program": "our DFT code", "energy_above_hull_meV_per_atom": 63, "magnetic_order": "none"}, "notes_on_the_results": {"notes": ["The remaining notes are on the crystal's structure and ground state.", "Another structure of this formula, one from Alexandria in space group P4/mmm, lies 38 meV per atom below the crystal."]}, "run_times": {"this_property": ["Our DFT code, r²SCAN single point with Bader charges (4 atoms, 3,000 k-points): 78 s on 4 vCPUs (Intel Xeon)."]}}